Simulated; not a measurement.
{"formula": "Ca4AsPO", "space_group": "I4mm", "property": "point defect", "of": {"defect": "Ca vacancy", "site": ["Ca", "4b", 0, 0.5, 0.1679]}, "method": {"name": "HSE06 supercell at one k-point, with the atoms held where r²SCAN left them after a search in PBEsol, and corrected for its size", "program": "VASP 6.6.1, with our DFT code for the band gap and the permittivities, and pydefect 0.10.1 for the correction"}, "notes": ["At a charge of 0 or above, the vacancy's holes can bond the anions around it in many ways. So further starting structures brought those anions together, or moved one towards the empty site. The most promising new structures, if any, were also relaxed in r²SCAN, and count where it finds them clearly lower. A still lower one isn't ruled out.", "A shallow level's depth isn't the hybrid's own, since the model takes its mass and permittivity from the study in r²SCAN.", "The remaining notes are on the crystal's structure and ground state.", "The gap in r²SCAN is typically 20 to 30% too narrow, by our tests."], "caution": "Some of these results are doubtful; see the notes after them.", "structure": {"cell": {"a": 4.508, "c": 15.245}, "sites": [["Ca", "2a", 0, 0, 0], ["Ca", "2a", 0, 0, 0.3455], ["Ca", "4b", 0, 0.5, 0.1679], ["As", "2a", 0, 0, 0.8071], ["P", "2a", 0, 0, 0.5342], ["O", "2a", 0, 0, 0.164]], "relaxed_in": "r²SCAN", "starting_structure": "a calculated one from the Alexandria database"}, "values": {"host_band_gap_eV": 2.03, "stable_charges": null, "transition_levels": [{"charges": "+4/-1", "above_valence_band_eV": null, "below_conduction_band_eV": null}, {"charges": "-1/-2", "above_valence_band_eV": 0.06, "below_conduction_band_eV": 1.97, "kind": "shallow acceptor"}]}, "ground_state": {"method": "r²SCAN", "program": "our DFT code", "energy_above_hull_meV_per_atom": 1, "magnetic_order": "none"}, "notes_on_the_results": {"notes": ["Charges from +4 to −2 were calculated, in a supercell of 49 atoms whose images lie 10.1 Å apart. There, at one mean-value k-point, away from Γ, VASP relaxed 38 defect structures with PBEsol, and then, with r²SCAN, the best at each charge that the defect held. A relaxation stops, often at its first step in the second functional, once it is predicted to gain under 4 meV more in the first or 8 meV in the second, and that gain is counted. One that runs out of steps may have up to 50 meV left. The size correction (after Kumagai and Oba) uses a static permittivity of 21 to 24 by axis. Of three sites it is on the one that is lowest at a charge of −2, by 0.35 and 0.54 eV in PBEsol. Its other charges were started only there, and on another site its levels may differ.", "VASP then ran HSE06 on eight of the defect's structures and on the perfect cell, with the atoms held. Those are the states that were stable in r²SCAN or might become so, and the hybrid hasn't tested any other charge. The valence-band top is the perfect cell's highest level, moved by r²SCAN's step from its k-point to the true top, and the gap of 2.0 eV is HSE06's by our DFT code.", "As the Fermi level rises through the gap, the defect's charge seems to go from +4 to −1, then −2. (+4/−1) isn't settled: at a charge of 0, its hole might trap itself in so polar a crystal, and no distortion that would trap it was calculated. The charge of +4 may not be stable at all, since the state at a charge of 0 may lie lower. (−1/−2) is shallow: no deeper state of its hole was found, and a hydrogen-like model with a calculated band mass of 0.64 free-electron masses binds it by roughly 0.064 eV.", "Counting from the valence-band top, the study from r²SCAN's energies, in the same gap, has (0/−1) not settled; (−1/−2) shallow, about 0.064 eV from the valence-band top by a hydrogen-like model.", "At a charge of −2, its 2 nearest O (at first 2.26 Å away) move by under 0.05 Å on average. At a charge of +4, one P atom nearby moves 3.2 Å, into the empty site, and then has 1 O at 1.72 Å, 1 P at 2.27 Å and 1 As at 2.54 Å.", "These further numbers aren't settled. Another state at a charge of −1 isn't counted, since some of the charge is in a band. If it is counted, then by HSE06's own states, at +4, +3, +2, +1, 0, −1 and −2, (0/−1) lies 0.32 eV inside the valence band, (+4/−1) lies 0.02 eV above the valence-band top and (−1/−2) lies 0.11 eV above the valence-band top. The energy of so spread a hole depends on the cell. At its one k-point, the perfect crystal's highest filled level lies 0.19 eV below the valence-band top, and the hole gains up to 0.12 eV by exchange with itself.", "At a charge of +4 it has in effect become P on Ca's site beside a vacancy of P. No barrier to that change was calculated, so a plain vacancy may persist, with other levels. Only the nearest neighbours are listed, so longer bonds may be left out."], "on_the_method": {"known_error": "This sort of defect wasn't checked systematically, but donors' levels deeper than 0.1 eV were 0.3 eV from measured ones on average, and anion vacancies' 0.5 eV."}}, "run_times": {"this_property": ["Our DFT code, r²SCAN single point (7 atoms, 75 k-points): 5 s on 4 vCPUs (Intel Xeon).", "Our DFT code, HSE06 single point with band energies (7 atoms, 75 k-points, bands at 1 k-point): 16 s on 16 vCPUs (AMD EPYC).", "Our DFT code, r²SCAN single point with band energies (7 atoms, 147 k-points, bands at 4 k-points): 6 s on 4 vCPUs (Intel Xeon).", "Our DFT code, r²SCAN DFPT Γ-point phonons, permittivity and Born charges with their ground state (7 atoms, 100 k-points, 600-point k-mesh for the density and further k-points of its own for the field's response): 45 s on 16 vCPUs (Intel Xeon).", "pydefect, finite-size charge corrections, 46 runs: 2 to 4 s each on 4 vCPUs, summing to 97 s.", "Its runs, timed or not, include those on the perfect crystal, and the semilocal search for the defect's structures."]}}